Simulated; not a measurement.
{"formula": "C17H13CuN3O6", "space_group": "C2", "property": "refractive index and optical absorption", "method": {"name": "r²SCAN+rVV10 by independent particles, moved to HSE06's gap, without excitons, local fields, phonons or spin–orbit coupling", "program": "dft", "known_error": "We have no test on magnets, and in our tests on 54 other crystals with direct gaps over 1.2 eV, it missed the refractive index measured below the gap by 3% on average."}, "notes": ["The onsets share the error of HSE06's gap. In our tests on nine magnetic oxides of copper, HSE06's gap was always wider than the measured one, by 1.4 eV on average.", "The remaining notes are on the crystal's structure and ground state.", "r²SCAN binds monovalent Cu in oxides too weakly against divalent Cu and the metal, by about 0.1 eV for each Cu atom in our test against measurement. So it makes Cu₂O unstable against CuO and Cu, though the real one is stable.", "Without a U, the gap in r²SCAN+rVV10 of a compound with moments on an open d shell can be several times too narrow.", "r²SCAN+rVV10 can choose the wrong magnetic order, or give one to a crystal that really has none."], "caution": "Some of these results are doubtful; see the notes after them.", "values": {"refractive_index_at_long_wavelengths": 1.77, "electronic_permittivity": 3.12, "refractive_index_at_589_nm": 1.8, "refractive_index_at_589_nm_by_polarisation": {"at 34° from c": 1.64, "at 46° from a": 1.85, "along b": 1.92}, "birefringence_at_long_wavelengths": 0.25, "birefringence_at_589_nm": 0.275, "abbe_number": 28, "onset_of_direct_absorption_at_1_per_μm_eV": 3.9, "onset_above_band_gap_eV": 0.39, "onset_of_direct_absorption_at_10_per_μm_eV": 5.17, "direct_absorption_at_589_nm_per_μm": 0, "efficiency_of_an_ideal_solar_cell_0.5_μm_thick_by_direct_absorption_percent": 0.2}, "structure": {"cell": {"a": 9.994, "b": 11.02, "c": 13.991, "beta": 102.05}, "sites": [["N", "2a", 0, 0, 0], ["N", "2a", 0, 0.361, 0], ["N", "2b", 0, 0.2621, 0.5], ["N", "2b", 0, 0.6239, 0.5], ["N", "4c", 0.0776, 0.0389, 0.8192], ["H", "4c", 0.0451, 0.3694, 0.8626], ["H", "4c", 0.0509, 0.5938, 0.8576], ["H", "4c", 0.1222, 0.3933, 0.3227], ["H", "4c", 0.0217, 0.5008, 0.3215], ["H", "4c", 0.1238, 0.7514, 0.7567], ["H", "4c", 0.1223, 0.7766, 0.3269], ["H", "4c", 0.134, 0.2521, 0.6334], ["H", "4c", 0.1511, 0.0286, 0.6343], ["H", "4c", 0.2008, 0.9925, 0.0737], ["H", "4c", 0.2107, 0.6331, 0.5387], ["H", "4c", 0.2085, 0.7652, 0.0796], ["H", "4c", 0.2191, 0.8574, 0.5449], ["H", "4c", 0.2471, 0.927, 0.8483], ["Cu", "2a", 0, 0.1798, 0], ["Cu", "2b", 0, 0.4438, 0.5], ["C", "2a", 0, 0.6134, 0], ["C", "2a", 0, 0.7479, 0], ["C", "2b", 0, 0.0089, 0.5], ["C", "2b", 0, 0.8758, 0.5], ["C", "4c", 0.0254, 0.4229, 0.9233], ["C", "4c", 0.027, 0.5486, 0.9207], ["C", "4c", 0.07, 0.8358, 0.7609], ["C", "4c", 0.0565, 0.0537, 0.2235], ["C", "4c", 0.0661, 0.8503, 0.2856], ["C", "4c", 0.0761, 0.1993, 0.574], ["C", "4c", 0.0825, 0.0741, 0.5752], ["C", "4c", 0.1127, 0.9381, 0.0415], ["C", "4c", 0.1178, 0.686, 0.5229], ["C", "4c", 0.1165, 0.8125, 0.044], ["C", "4c", 0.1219, 0.8112, 0.5261], ["C", "4c", 0.1407, 0.931, 0.8117], ["C", "4c", 0.1173, 0.1755, 0.208], ["C", "4c", 0.1296, 0.961, 0.2781], ["C", "4c", 0.2214, 0.4806, 0.6771], ["O", "4c", 0.1105, 0.4691, 0.356], ["O", "4c", 0.1433, 0.1274, 0.8701], ["O", "4c", 0.1386, 0.1984, 0.1231], ["O", "4c", 0.1494, 0.5339, 0.7265], ["O", "4c", 0.1452, 0.2429, 0.2799], ["O", "4c", 0.1831, 0.4379, 0.5912]], "relaxed_in": "r²SCAN+rVV10", "starting_structure": "a measured one from the Crystallography Open Database"}, "ground_state": {"method": "r²SCAN+rVV10", "program": "dft", "energy_above_hull_meV_per_atom": 274, "magnetic_order": "ferromagnetic", "kind_of_order_is_decided_in_this_method": false}, "notes_on_the_results": {"notes": ["Every transition is moved up by 1.96 eV, which makes the least direct gap 3.51 eV, as in HSE06. That is also its band gap.", "The transition across r²SCAN+rVV10's least direct gap, at Γ, is forbidden or nearly so: its Kane energy 2|p|²/m is under 0.01 eV. The first transition at that point whose mean Kane energy is 1 eV or more lies 1.87 eV higher.", "Direct absorption that is under 1 per μm, but can still matter in a thick piece, begins at the least direct gap of 3.51 eV.", "Some polarisation reaches 1 per μm at 3.64 eV, and each has done so by 3.91 eV. But they don't all reach it at once until 4.69 eV.", "Up to 11 eV, the mean ε₂, smoothed by 0.1 eV, has peaks of 3.3 at 6.1 eV, 3.8 at 7.0 eV, 4.0 at 7.5 eV and 1.8 at 9.0 eV.", "The shift exceeds the gap that it corrects, so the strength of the absorption near the edge is uncertain. Where that absorption is strong, the index is uncertain too, even at long wavelengths. In a magnet one shift for all transitions is crude, and those within an ion's own shell, which colour many such crystals, are missing. Local fields would lower the index and the absorption most for light polarised perpendicular to its layers. In our tests on four layered semiconductors, that index less the one within the layers was 0.2 to 0.6 too high, so a large birefringence may be half the real one, and a small one many times too small or of the wrong sign.", "The remaining notes are on the crystal's structure and ground state.", "Its volume ends 6% smaller than in the measured structure from which it began. The calculation leaves out thermal and zero-point expansion.", "The magnetic order is undecided, since the lowest states are too close to rank with confidence. The spins lie 7.4 Å or more apart and hardly couple, so they would be paramagnetic at all but the lowest temperatures."]}, "run_times": {"this_property": ["HSE06 single point with band energies (80 atoms, 12 k-points, bands at 4 k-points, spin-polarised): 2.4 min on 32 vCPUs (AMD EPYC).", "r²SCAN+rVV10 single point with independent-particle optics (80 atoms, 60 k-points, 339 bands, k·p interpolation between the k-points, spin-polarised): 4.3 min on 16 vCPUs (AMD EPYC).", "r²SCAN+rVV10 single point with independent-particle optics (80 atoms, 60 k-points, 1 k-point for the optics, 102 empty bands, spin-polarised): 3.8 min on 16 vCPUs (AMD EPYC).", "Together these used 3.4 vCPU-hours."]}}